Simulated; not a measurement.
{"material": "amorphous ZrO₂ on monolayer MoTe₂", "family": "amorphous insulators on monolayer channels", "design": {"channel": "MoTe2", "host": "Zr", "guest": "Zr", "share": 0.4, "nitrogen": 0}, "what": "one periodic stack of amorphous ZrO₂ and monolayer MoTe₂, with two interfaces", "formula": "Mo12Zr45H8O94Te24", "method": "A stack is periodic, with one perfect trigonal prismatic sheet of 12 formula units between the two faces of a film of the insulator. The film was melted and quenched alone by the learned potential PET-MAD, with every mass set to 25 u, and four hydrogens on each face, which extra anions balance (two H₂O in an oxide). Restraints kept it within 21 Å, the anions apart, and each hydrogen on an anion near its face. That potential, with D3's dispersion, laid the sheet on the film and set the stack's height. Then r²SCAN+rVV10 relaxed its atoms for up to about eight steps at Γ, and r²SCAN at one other k-point lined up the sheet and the film's middle by the potentials at their atoms. The insulator's edges are medians over 6 cells of the glass alone, which PET-MAD quenched and r²SCAN relaxed. They are from PBE0 with 1/ε∞ of exact exchange, in one snapshot of PET-MAD's zero-point and 300 K vibrations. The sheet is cut from the 2H crystal, as r²SCAN+rVV10 relaxes that. Its edges are the free sheet's in HSE06, each moved as spin–orbit coupling moves r²SCAN's. The code is our DFT code, but for the crystal, the spin–orbit shifts and the glass's ε∞, which are VASP's.", "check_against_measurements": {"summary": "This method failed its check, against 20 barriers for holes by photoemission on MoS₂ and WS₂ of one or more layers. A change of insulator was 1.31 eV off (root mean square), where 0.5 was allowed and predicting no change gives 1.28. The values were 1.0 eV off, and the worst, one each of TiO₂ and ZnO, 2.5 eV. Three changes of channel on silica were 0.95 eV off, against 0.57. Six conduction edges by internal photoemission were from 0.4 eV too low to 1.4 eV too high. These figures are from before hydrogen was tethered to the anions in the melt. The channel's gap, which the barrier for electrons subtracts, is unchecked, as are the density, the permittivity and the bonds.", "properties": {}}, "caveats": ["The barriers rest on the dipoles of the film's faces, which the potential and the assumed amount of hydrogen set, and the standard errors leave that out. The potential feels no long-range field, and nothing keeps a film unpolarised. So a stack's barriers are for the film's middle, between faces whose own can differ by 2 eV. An insulator that is grown on a sheet may meet it quite differently, and its screening of the sheet's gap isn't included.", "A stack has a gap if r²SCAN gives it over 0.3 eV at its one k-point. The others are averaged in, and the mean is unsound if they are the majority.", "By our own rule, a cell is partly crystallised if its cations' strongest Bragg peak is over half a perfect crystal's. Glassy ones have 0.15 to 0.4 of it, and some lie between.", "The hybrid's gaps of these glasses can miss those of real films by about 2 eV either way. Silica's is 9.9 eV against a measured 8.9 (Afanas'ev and Stesmans, 2000).", "The quick quench leaves defects in some films, such as molecules of water, or silicon with under four anions."], "this_stack": {"electron_barrier_ev": 1.477, "hole_barrier_ev": 2.598, "r2scan_gap_at_one_k_point_ev": 1.531}, "mean_of_all_stacks": {"electron_barrier_ev": 1.382, "hole_barrier_ev": 2.693, "percent_with_a_gap": 100.0}, "partly_crystallised": false, "strongest_bragg_peak_of_the_cations": 0.267, "closest_pair_across_without_hydrogen": {"atoms": "Te–O", "angstrom": 3.42}, "hydrogens_on_no_anion": 0, "oxygens_with_two_or_more_hydrogens": 0, "quench_ps": 14.1, "structure_from_learned_potential": {"lattice_angstrom": [[12.271, 0.0, 0.0], [-6.135, 10.627, 0.0], [0.0, 0.0, 26.895]], "sites_fractional": [["Mo", 0.1588, 0.6681, 0.0692], ["Te", 0.8243, 0.3341, 0.0026], ["Te", 0.8258, 0.3344, 0.136], ["Mo", 0.3243, 0.0006, 0.0697], ["Te", 0.9912, 0.668, 0.0028], ["Te", 0.9923, 0.6676, 0.1363], ["Mo", 0.1593, 0.1669, 0.0694], ["Te", 0.8242, 0.8338, 0.0041], ["Te", 0.8254, 0.8343, 0.1369], ["Mo", 0.3252, 0.5007, 0.0695], ["Te", 0.9916, 0.1664, 0.003], ["Te", 0.993, 0.1702, 0.1349], ["Mo", 0.4921, 0.8344, 0.0699], ["Te", 0.1596, 0.5016, 0.0023], ["Te", 0.1584, 0.5014, 0.1358], ["Mo", 0.4921, 0.3342, 0.0698], ["Te", 0.1577, 0.9998, 0.0026], ["Te", 0.1587, 0.0012, 0.137], ["Mo", 0.6583, 0.6669, 0.0705], ["Te", 0.3257, 0.3339, 0.0027], ["Te", 0.3251, 0.3339, 0.1363], ["Mo", 0.8247, 0.0006, 0.0702], ["Te", 0.4926, 0.6674, 0.0033], ["Te", 0.491, 0.6673, 0.1368], ["Mo", 0.6588, 0.1671, 0.0698], ["Te", 0.3259, 0.8347, 0.0029], ["Te", 0.3244, 0.834, 0.1361], ["Mo", 0.8249, 0.5011, 0.0697], ["Te", 0.492, 0.1672, 0.0031], ["Te", 0.4914, 0.1666, 0.1365], ["Mo", 0.9922, 0.835, 0.0702], ["Te", 0.6584, 0.5011, 0.0031], ["Te", 0.6586, 0.5001, 0.1368], ["Mo", 0.9923, 0.3358, 0.0688], ["Te", 0.659, 0.0004, 0.0031], ["Te", 0.6581, 0.0006, 0.137], ["O", 0.8672, 0.721, 0.7582], ["O", 0.4283, 0.0658, 0.583], ["O", 0.1649, 0.2207, 0.4856], ["O", 0.8535, 0.5444, 0.4772], ["Zr", 0.0733, 0.8138, 0.6092], ["Zr", 0.4628, 0.5799, 0.473], ["Zr", 0.5518, 0.7396, 0.3342], ["O", 0.3338, 0.0008, 0.3637], ["Zr", 0.5798, 0.8679, 0.7584], ["O", 0.2268, 0.2981, 0.8053], ["O", 0.3937, 0.453, 0.4143], ["Zr", 0.8939, 0.8672, 0.7089], ["Zr", 0.2438, 0.9604, 0.7151], ["O", 0.5504, 0.072, 0.4188], ["O", 0.2681, 0.3231, 0.6045], ["O", 0.9735, 0.4953, 0.3754], ["Zr", 0.4443, 0.9628, 0.6384], ["O", 0.8462, 0.7514, 0.4796], ["O", 0.0558, 0.8518, 0.6982], ["Zr", 0.6146, 0.2313, 0.5808], ["O", 0.4327, 0.0786, 0.6996], ["Zr", 0.3481, 0.8567, 0.3223], ["O", 0.6797, 0.0667, 0.5479], ["O", 0.0362, 0.3594, 0.5623], ["O", 0.9863, 0.2248, 0.7595], ["O", 0.6376, 0.5831, 0.4387], ["O", 0.8613, 0.0875, 0.6356], ["Zr", 0.1313, 0.9236, 0.38], ["O", 0.7776, 0.3176, 0.4927], ["O", 0.5198, 0.8958, 0.3522], ["Zr", 0.4728, 0.8653, 0.4279], ["O", 0.0085, 0.0705, 0.7048], ["O", 0.7676, 0.6581, 0.5748], ["O", 0.2224, 0.1005, 0.5467], ["O", 0.7446, 0.906, 0.7144], ["O", 0.7833, 0.5143, 0.7077], ["O", 0.5477, 0.1719, 0.5082], ["O", 0.6641, 0.8216, 0.8113], ["O", 0.8385, 0.2769, 0.7023], ["Zr", 0.0854, 0.1214, 0.7736], ["Zr", 0.0989, 0.1513, 0.6366], ["Zr", 0.2021, 0.467, 0.6171], ["O", 0.6646, 0.0612, 0.7407], ["O", 0.2055, 0.0591, 0.7648], ["O", 0.3124, 0.7288, 0.3912], ["O", 0.9377, 0.9527, 0.7875], ["O", 0.6236, 0.3103, 0.7639], ["Zr", 0.9794, 0.6557, 0.7203], ["O", 0.4199, 0.8377, 0.7925], ["Zr", 0.3361, 0.3045, 0.5334], ["Zr", 0.3483, 0.0521, 0.5147], ["O", 0.0842, 0.3075, 0.6626], ["O", 0.6218, 0.7184, 0.5119], ["O", 0.757, 0.7198, 0.6638], ["O", 0.1345, 0.9519, 0.4631], ["O", 0.6028, 0.3193, 0.6534], ["Zr", 0.5533, 0.4643, 0.3819], ["O", 0.3846, 0.9178, 0.4813], ["O", 0.3757, 0.9266, 0.2543], ["O", 0.806, 0.2225, 0.411], ["Zr", 0.6715, 0.4948, 0.7702], ["O", 0.3685, 0.5906, 0.6498], ["O", 0.6297, 0.7969, 0.6085], ["Zr", 0.8129, 0.8323, 0.5911], ["O", 0.4185, 0.2786, 0.3677], ["Zr", 0.0992, 0.3594, 0.4908], ["O", 0.7106, 0.838, 0.3016], ["O", 0.1628, 0.7786, 0.3377], ["Zr", 0.2647, 0.253, 0.4163], ["O", 0.2292, 0.5019, 0.7523], ["O", 0.9686, 0.9227, 0.6337], ["O", 0.7281, 0.4416, 0.5664], ["Zr", 0.5549, 0.6552, 0.6674], ["O", 0.4575, 0.2813, 0.5774], ["O", 0.4262, 0.731, 0.4921], ["O", 0.1935, 0.7663, 0.7333], ["O", 0.9487, 0.6487, 0.6452], ["O", 0.4779, 0.3995, 0.8046], ["Zr", 0.5894, 0.8634, 0.5439], ["O", 0.5748, 0.5572, 0.7321], ["Zr", 0.7098, 0.5658, 0.509], ["Zr", 0.8962, 0.9553, 0.3036], ["O", 0.0014, 0.6474, 0.5547], ["Zr", 0.5032, 0.1706, 0.3726], ["O", 0.1045, 0.3044, 0.4137], ["Zr", 0.6424, 0.2123, 0.7103], ["O", 0.4374, 0.8461, 0.5795], ["O", 0.5103, 0.4675, 0.5149], ["Zr", 0.8718, 0.1682, 0.5693], ["O", 0.4652, 0.6719, 0.7368], ["O", 0.9955, 0.8689, 0.5497], ["O", 0.3901, 0.7063, 0.2924], ["O", 0.9184, 0.1883, 0.4909], ["O", 0.6194, 0.1164, 0.6398], ["O", 0.9148, 0.9934, 0.4416], ["O", 0.4495, 0.8423, 0.6916], ["O", 0.8035, 0.9348, 0.5335], ["O", 0.9916, 0.5173, 0.7537], ["O", 0.7207, 0.597, 0.8322], ["O", 0.902, 0.0923, 0.3415], ["O", 0.1581, 0.1017, 0.3804], ["O", 0.9865, 0.8831, 0.3362], ["O", 0.0252, 0.1278, 0.5684], ["O", 0.6487, 0.944, 0.4664], ["O", 0.3646, 0.2113, 0.4681], ["O", 0.025, 0.7478, 0.4133], ["O", 0.138, 0.5451, 0.6707], ["Zr", 0.2788, 0.7486, 0.5292], ["O", 0.5706, 0.7476, 0.4114], ["Zr", 0.0493, 0.0347, 0.5086], ["O", 0.2452, 0.8827, 0.6431], ["O", 0.5482, 0.5014, 0.6368], ["Zr", 0.9122, 0.4554, 0.5392], ["O", 0.9711, 0.0153, 0.2374], ["Zr", 0.3816, 0.4665, 0.7587], ["Zr", 0.678, 0.1345, 0.4753], ["Zr", 0.8404, 0.1096, 0.7084], ["Zr", 0.1198, 0.6562, 0.3965], ["O", 0.5729, 0.1598, 0.3085], ["O", 0.6599, 0.3656, 0.3929], ["Zr", 0.8004, 0.7812, 0.8233], ["Zr", 0.294, 0.6751, 0.7135], ["Zr", 0.7486, 0.8322, 0.4582], ["Zr", 0.7308, 0.5306, 0.6369], ["Zr", 0.932, 0.1581, 0.41], ["Zr", 0.835, 0.4045, 0.4223], ["O", 0.8941, 0.8447, 0.8865], ["O", 0.2015, 0.8607, 0.546], ["O", 0.2418, 0.1204, 0.6589], ["Zr", 0.4109, 0.2873, 0.649], ["O", 0.5597, 0.5787, 0.3306], ["O", 0.3456, 0.3537, 0.7053], ["O", 0.2099, 0.5931, 0.5679], ["O", 0.0112, 0.4525, 0.4729], ["Zr", 0.0263, 0.759, 0.4909], ["O", 0.2929, 0.4539, 0.5085], ["O", 0.1546, 0.6965, 0.4711], ["O", 0.8156, 0.2988, 0.5866], ["Zr", 0.0373, 0.3979, 0.7248], ["H", 0.0003, 0.0954, 0.2216], ["H", 0.4332, 0.013, 0.2462], ["H", 0.6313, 0.1292, 0.307], ["H", 0.3785, 0.6841, 0.2577], ["H", 0.893, 0.7903, 0.9124], ["H", 0.2805, 0.2907, 0.8296], ["H", 0.4506, 0.3112, 0.8013], ["H", 0.3911, 0.8237, 0.8263]]}, "structure_after_r2scan": {"lattice_angstrom": [[12.271, 0.0, 0.0], [-6.135, 10.627, 0.0], [0.0, 0.0, 26.895]], "sites_fractional": [["Mo", 0.102, 0.6447, 0.0625], ["Te", 0.7656, 0.3114, 0.9954], ["Te", 0.7667, 0.3119, 0.13], ["Mo", 0.2643, 0.9757, 0.0628], ["Te", 0.9324, 0.645, 0.9971], ["Te", 0.9332, 0.6451, 0.1288], ["Mo", 0.1025, 0.1445, 0.0626], ["Te", 0.7646, 0.8112, 0.9961], ["Te", 0.7662, 0.8114, 0.1308], ["Mo", 0.2642, 0.4759, 0.0628], ["Te", 0.9323, 0.144, 0.9969], ["Te", 0.9333, 0.1465, 0.1277], ["Mo", 0.4328, 0.8135, 0.0632], ["Te", 0.1003, 0.4784, 0.9951], ["Te", 0.0996, 0.4785, 0.1299], ["Mo", 0.4334, 0.3136, 0.063], ["Te", 0.0998, 0.9779, 0.9954], ["Te", 0.1003, 0.978, 0.1302], ["Mo", 0.6012, 0.6446, 0.0635], ["Te", 0.2669, 0.3115, 0.9955], ["Te", 0.2663, 0.3111, 0.1301], ["Mo", 0.763, 0.9753, 0.0633], ["Te", 0.4334, 0.645, 0.997], ["Te", 0.4322, 0.6446, 0.1294], ["Mo", 0.6019, 0.1446, 0.063], ["Te", 0.2669, 0.8116, 0.9955], ["Te", 0.2654, 0.8107, 0.1303], ["Mo", 0.7637, 0.4759, 0.0628], ["Te", 0.4333, 0.1448, 0.9969], ["Te", 0.4328, 0.1442, 0.129], ["Mo", 0.9327, 0.8143, 0.063], ["Te", 0.5994, 0.4787, 0.9957], ["Te", 0.5998, 0.4777, 0.1305], ["Mo", 0.9332, 0.3149, 0.0623], ["Te", 0.5994, 0.9777, 0.9958], ["Te", 0.599, 0.978, 0.1307], ["O", 0.9199, 0.7507, 0.7621], ["O", 0.4409, 0.072, 0.5892], ["O", 0.1785, 0.2264, 0.4887], ["O", 0.8686, 0.5555, 0.4813], ["Zr", 0.0932, 0.8183, 0.6112], ["Zr", 0.4781, 0.5882, 0.4735], ["Zr", 0.5653, 0.7468, 0.3365], ["O", 0.351, 0.0077, 0.3677], ["Zr", 0.6055, 0.8611, 0.7625], ["O", 0.2319, 0.3069, 0.8115], ["O", 0.4098, 0.46, 0.416], ["Zr", 0.9259, 0.8768, 0.7111], ["Zr", 0.2709, 0.0053, 0.7073], ["O", 0.5707, 0.0844, 0.4231], ["O", 0.2864, 0.3387, 0.6068], ["O", 0.9892, 0.505, 0.3782], ["Zr", 0.4611, 0.9575, 0.6402], ["O", 0.865, 0.7619, 0.4797], ["O", 0.0892, 0.8609, 0.6979], ["Zr", 0.6196, 0.2434, 0.5884], ["O", 0.4538, 0.0506, 0.71], ["Zr", 0.3642, 0.8667, 0.3226], ["O", 0.7023, 0.0684, 0.5505], ["O", 0.0499, 0.3727, 0.5641], ["O", 0.0011, 0.2289, 0.7579], ["O", 0.655, 0.5934, 0.4398], ["O", 0.8489, 0.0606, 0.6347], ["Zr", 0.1486, 0.9328, 0.3812], ["O", 0.7921, 0.3287, 0.4945], ["O", 0.5341, 0.906, 0.3543], ["Zr", 0.4892, 0.8772, 0.4295], ["O", 0.0304, 0.0786, 0.7039], ["O", 0.7949, 0.6817, 0.577], ["O", 0.2376, 0.1118, 0.5519], ["O", 0.7668, 0.9059, 0.7199], ["O", 0.7909, 0.5315, 0.7122], ["O", 0.5653, 0.1789, 0.5154], ["O", 0.6918, 0.8347, 0.8181], ["O", 0.8454, 0.2682, 0.7024], ["Zr", 0.107, 0.1377, 0.774], ["Zr", 0.1332, 0.1644, 0.6381], ["Zr", 0.2088, 0.4691, 0.6179], ["O", 0.6802, 0.0531, 0.7436], ["O", 0.2286, 0.0764, 0.7655], ["O", 0.3293, 0.7384, 0.3938], ["O", 0.961, 0.9696, 0.7893], ["O", 0.6357, 0.2977, 0.7692], ["Zr", 0.0034, 0.6611, 0.7241], ["O", 0.4151, 0.7951, 0.7839], ["Zr", 0.3537, 0.3136, 0.5348], ["Zr", 0.3635, 0.0591, 0.5208], ["O", 0.075, 0.295, 0.6569], ["O", 0.6394, 0.7248, 0.5119], ["O", 0.7751, 0.7327, 0.6683], ["O", 0.1457, 0.9612, 0.466], ["O", 0.6073, 0.3288, 0.6608], ["Zr", 0.5703, 0.4729, 0.3832], ["O", 0.4015, 0.9289, 0.484], ["O", 0.3839, 0.9415, 0.2565], ["O", 0.8229, 0.2327, 0.4146], ["Zr", 0.6576, 0.4688, 0.7662], ["O", 0.3766, 0.5733, 0.6574], ["O", 0.6486, 0.8066, 0.6077], ["Zr", 0.8401, 0.857, 0.5946], ["O", 0.4348, 0.2854, 0.372], ["Zr", 0.1124, 0.3667, 0.4925], ["O", 0.732, 0.8506, 0.3112], ["O", 0.1798, 0.7868, 0.3391], ["Zr", 0.2802, 0.2605, 0.4194], ["O", 0.2393, 0.5063, 0.754], ["O", 0.9992, 0.9319, 0.6364], ["O", 0.7439, 0.4569, 0.5712], ["Zr", 0.566, 0.6753, 0.6656], ["O", 0.473, 0.2962, 0.5835], ["O", 0.4418, 0.7393, 0.4928], ["O", 0.1955, 0.7378, 0.7353], ["O", 0.9612, 0.6546, 0.6488], ["O", 0.4772, 0.4035, 0.807], ["Zr", 0.6084, 0.8706, 0.5432], ["O", 0.5388, 0.4898, 0.7175], ["Zr", 0.7252, 0.581, 0.5127], ["Zr", 0.9158, 0.9692, 0.3049], ["O", 0.0231, 0.657, 0.558], ["Zr", 0.5202, 0.1781, 0.3758], ["O", 0.1191, 0.3119, 0.4169], ["Zr", 0.6498, 0.1967, 0.715], ["O", 0.4577, 0.8553, 0.5785], ["O", 0.5269, 0.4755, 0.5156], ["Zr", 0.8901, 0.1791, 0.5749], ["O", 0.5047, 0.669, 0.7406], ["O", 0.0162, 0.8793, 0.5521], ["O", 0.4084, 0.7208, 0.2927], ["O", 0.934, 0.1959, 0.4956], ["O", 0.6303, 0.1241, 0.6429], ["O", 0.9283, 0.0017, 0.4404], ["O", 0.4818, 0.8229, 0.6845], ["O", 0.8303, 0.94, 0.5316], ["O", 0.9855, 0.5036, 0.7544], ["O", 0.7263, 0.6019, 0.8173], ["O", 0.929, 0.1119, 0.3415], ["O", 0.1769, 0.1113, 0.3827], ["O", 0.0111, 0.8976, 0.3347], ["O", 0.0398, 0.1339, 0.5737], ["O", 0.6662, 0.9521, 0.4674], ["O", 0.381, 0.2195, 0.4727], ["O", 0.0424, 0.7583, 0.4149], ["O", 0.1454, 0.5399, 0.6718], ["Zr", 0.2954, 0.7565, 0.5298], ["O", 0.5813, 0.7531, 0.413], ["Zr", 0.0596, 0.0413, 0.5107], ["O", 0.2686, 0.8805, 0.6455], ["O", 0.5722, 0.5308, 0.628], ["Zr", 0.9232, 0.4628, 0.5417], ["O", 0.9642, 0.0153, 0.2352], ["Zr", 0.3738, 0.4527, 0.7572], ["Zr", 0.6958, 0.1443, 0.4806], ["Zr", 0.8562, 0.1058, 0.7071], ["Zr", 0.1369, 0.6658, 0.3982], ["O", 0.5871, 0.1649, 0.3115], ["O", 0.6768, 0.3744, 0.3945], ["Zr", 0.8276, 0.7871, 0.8232], ["Zr", 0.3129, 0.6786, 0.7172], ["Zr", 0.7655, 0.8389, 0.457], ["Zr", 0.7559, 0.5551, 0.6394], ["Zr", 0.9459, 0.167, 0.4108], ["Zr", 0.85, 0.4142, 0.4247], ["O", 0.9115, 0.815, 0.8875], ["O", 0.2206, 0.8707, 0.5484], ["O", 0.2831, 0.1363, 0.6593], ["Zr", 0.445, 0.3459, 0.6533], ["O", 0.5712, 0.5856, 0.332], ["O", 0.2942, 0.3182, 0.7094], ["O", 0.2383, 0.6064, 0.5715], ["O", 0.0255, 0.4611, 0.4755], ["Zr", 0.0414, 0.7685, 0.4928], ["O", 0.3077, 0.4601, 0.5093], ["O", 0.1697, 0.7056, 0.473], ["O", 0.824, 0.3042, 0.5885], ["Zr", 0.0415, 0.3975, 0.7236], ["H", 0.9764, 0.0868, 0.216], ["H", 0.4457, 0.0223, 0.2437], ["H", 0.6479, 0.1374, 0.3086], ["H", 0.3867, 0.6867, 0.2596], ["H", 0.9178, 0.7558, 0.9091], ["H", 0.2574, 0.3212, 0.8458], ["H", 0.4365, 0.3197, 0.8202], ["H", 0.3665, 0.8225, 0.8024]]}, "definitions": "The barrier for holes is the channel's valence edge less the insulator's, and that for electrons is the insulator's conduction edge less the channel's. By our own rule, the glass's valence edge passes over one filled level for every 20 anions, which in oxides usually puts it 0.2 to 0.7 eV under the highest, and with nitrogen can put it further. Its conduction edge passes over up to as many empty levels that are spread over fewer than ten atoms.", "run_times": ["r²SCAN and HSE06 on the channel in our DFT code, 2 runs (3 to 12 atoms): 17 to 235 s each on 16 vCPUs (AMD EPYC, Intel Xeon).", "melt, quench and vibrations of the glass with PET-MAD, 6 runs (99 atoms): 888 to 1,535 s each on 4 vCPUs (AMD EPYC, Intel Xeon).", "r²SCAN relaxation of the glass in our DFT code, 6 runs (99 atoms): 70 to 394 s each on 16 vCPUs (AMD EPYC, Intel Xeon).", "levels of the glass in our DFT code, once with HSE06 and twice with dielectric-dependent PBE0, 6 runs (99 atoms): 195 to 486 s each on 16 vCPUs (AMD EPYC, Intel Xeon).", "melt and quench of the film with PET-MAD, 16 runs (147 atoms): 2,416 to 3,222 s each on 4 vCPUs (AMD EPYC).", "relaxation of the sheet on the film with PET-MAD and D3, 16 runs (183 atoms): 358 to 767 s each on 4 vCPUs (AMD EPYC).", "r²SCAN+rVV10 relaxation of the stack in our DFT code, 16 runs (183 atoms): 97 to 179 s each on 16 vCPUs (AMD EPYC)."]}